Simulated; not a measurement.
{"series": "RuF5* → RuF4* + F* on RuAl(100)", "what_changes": "the layer that covers the face", "about": "These values are gathered from the members' own records, and the series may have further members that aren't given here. A pair of members is compared in the methods that have both. The methods disagree on it if two put it in opposite orders, each by more than any stated margin, and it's otherwise too close to tell if one is within that margin. Signs are counted likewise. A percentage is null where the mean size is within the margin. Agreement between methods doesn't show that they're right.", "quantities": [{"quantity": "the top above the free molecule, in eV", "methods_and_checks": ["Plane-wave PAW DFT. rev-vdW-DF2 made the structures and vibrations, from starts that learned potentials proposed, and r²SCAN+rVV10, optB88-vdW and RPBE are single points on those structures. optB88-vdW is close kin to rev-vdW-DF2, so their agreement shows little. RPBE has no dispersion, so it binds large fragments too weakly, to the slab and to each other. A star marks what is adsorbed. Energies are electronic, with no zero-point energy unless they say so. PET-MAD ran with D3 dispersion. A covered cell keeps its whole layer, and no barrier to getting through that is counted. Against 15 barriers of small molecules on Ru, Rh, Ir and NiAl, derived from measurements (three are those of functionals that match molecular beams, one of them RPBE), the mean absolute error was 0.41 eV (46% of the mean size) in rev-vdW-DF2, 0.50 (55%) in r²SCAN+rVV10, 0.35 (39%) in optB88-vdW and 0.16 (18%) in RPBE. On average rev-vdW-DF2 put the 7 from the gas 0.56 eV (77%) too low, the 5 splittings on the surface 0.29 eV (31%) too low and the 3 recombinations 0.28 eV (22%) too high. In rev-vdW-DF2, 29 differences between them of over 0.2 eV (0.87 on average) were 58% off, and 86% had the right sign. So rev-vdW-DF2 missed our pass mark (0.2 eV and 25%, with differences under 50% off and 85% right in sign). RPBE met it. Trends between faces are barely tested. No measured case had a halogen, a precursor or a large ligand, or was on Mo or a silicide. That check is of clean faces. Among spectators only two values were checked, water's binding among O on Ru and CO's barrier to burning among O on Rh (with 0.44 of a layer, against the measured 0.5), and the mean absolute error was 0.18 eV (20% of the mean size) in rev-vdW-DF2, 0.33 (37%) in r²SCAN+rVV10, 0.18 (21%) in optB88-vdW and 0.27 (30%) in RPBE. These are too few for a pass."], "members": [{"member": "none", "rev-vdW-DF2": -8.28, "r²SCAN+rVV10": -8.49, "optB88-vdW": -8.57, "RPBE": -7.21}, {"member": "CH3CH(CH2)CH3*, 3 in the cell, or 2.8 a nm² (CH3CH(CH2)CH3 is isobutyl, C4H9)", "note": "Its own record lists doubts.", "rev-vdW-DF2": -7.84, "r²SCAN+rVV10": -8.1, "optB88-vdW": -8.22, "RPBE": -5.98}, {"member": "C2H5*, 5 in the cell, or 4.7 a nm²", "note": "Its own record lists doubts. ", "rev-vdW-DF2": -6.95, "r²SCAN+rVV10": -7.19, "optB88-vdW": -7.3, "RPBE": -5.1}, {"member": "CH3*, 6 in the cell, or 5.6 a nm²", "note": "Its own record lists doubts. ", "rev-vdW-DF2": -6.79, "r²SCAN+rVV10": -7.05, "optB88-vdW": -7.09, "RPBE": -4.93}, {"member": "F*, 12 in the cell, or 11.2 a nm²", "note": "Its own record lists doubts. ", "rev-vdW-DF2": -4.43, "r²SCAN+rVV10": -5.33, "optB88-vdW": -4.85, "RPBE": -2.17}, {"member": "Al*, 16 in the cell, or 14.9 a nm²", "note": "Its own record lists doubts.", "rev-vdW-DF2": -7.38, "r²SCAN+rVV10": -7.95, "optB88-vdW": -7.68, "RPBE": -6.16}, {"member": "H*, 16 in the cell, or 14.9 a nm²", "note": "Its own record lists doubts. ", "rev-vdW-DF2": -8.55, "r²SCAN+rVV10": -9.5, "optB88-vdW": -8.64, "RPBE": -7.24}, {"member": "Ru*, 24 in the cell, or 22.3 a nm²", "note": "Its own record lists doubts. ", "rev-vdW-DF2": -5.33, "r²SCAN+rVV10": -5.52, "optB88-vdW": -5.39, "RPBE": -3.31}], "agreement": {"margin": 0.05, "all methods but RPBE": {"on_each_member's_sign": {"agree": 8, "disagree": 0}, "on_each_pair's_order": {"agree": 28, "disagree": 0}}, "all methods": {"on_each_member's_sign": {"agree": 8, "disagree": 0}, "on_each_pair's_order": {"agree": 26, "disagree": 1, "too_close_to_tell": 1}}, "r²SCAN+rVV10 against rev-vdW-DF2": {"on_each_member's_sign": {"agree": 8, "disagree": 0}, "on_each_pair's_order": {"agree": 28, "disagree": 0}, "mean_difference": -0.448, "mean_absolute_difference_as_percent_of_the_mean_size": 6.4, "mean_absolute_difference_in_changes_between_members_as_percent_of_their_mean_size": 20.7}, "optB88-vdW against rev-vdW-DF2": {"on_each_member's_sign": {"agree": 8, "disagree": 0}, "on_each_pair's_order": {"agree": 28, "disagree": 0}, "mean_difference": -0.274, "mean_absolute_difference_as_percent_of_the_mean_size": 3.9, "mean_absolute_difference_in_changes_between_members_as_percent_of_their_mean_size": 8.8}, "RPBE against rev-vdW-DF2": {"on_each_member's_sign": {"agree": 8, "disagree": 0}, "on_each_pair's_order": {"agree": 26, "disagree": 1, "too_close_to_tell": 1}, "mean_difference": 1.68, "mean_absolute_difference_as_percent_of_the_mean_size": 24.2, "mean_absolute_difference_in_changes_between_members_as_percent_of_their_mean_size": 29.7}}}]}